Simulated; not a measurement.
{"material": "amorphous Lu₀.₆Si₀.₄O₁.₇ on 4H-SiC", "family": "amorphous insulators on GaN and silicon carbide", "design": {"channel": "4H-SiC", "host": "Lu", "guest": "Si", "share": 0.4, "nitrogen": 0}, "what": "one periodic stack of amorphous Lu₀.₆Si₀.₄O₁.₇ and 4H-SiC(0001), with two interfaces", "formula": "Lu22C120H24O75Si135", "method": "Quenched from the melt with the learned potential PET-MAD, and partly relaxed in r²SCAN with the channel's inner planes held. The barriers use this stack's line-up, HSE06 edges for the channel, and dielectric-dependent PBE0 edges for the vibrating glass. The channel is two mirrored halves, whose backs are capped with hydrogen and face each other across a gap.", "check_against_measurements": {"summary": "Barriers for holes were compared with 18 photoemission values from three groups, mostly of simple oxides on GaN. A change of insulator within one group's values was 0.63 eV off, against 1.03 eV for predicting no change, but among the metal oxides alone it was hardly better than predicting no change. Barriers for electrons failed the same check (1.6 eV off, no better than no change), and oxynitrides, the interface's own dipole and the other properties are unchecked.", "properties": {"barrier for holes": {"bar": "missed, with an error in a change of 0.63 eV, where 0.5 was allowed and predicting no change gives 1.03", "least_change_taken_as_resolved": "0.65 eV"}}, "failed": {"barrier for electrons": "an error in a change of 1.63 eV, against a bar of 0.50 and 1.60 for predicting no change"}}, "known_limit": "Against 12 measured cases on GaN and SiC, ten of this method's conduction edges were within about 0.8 eV, as often high as low. MgO's was about 3 eV too low, and that of an oxide of Al and Ti 1.5 eV too high. So a change in the barrier for electrons between insulators was no better than predicting none.", "caveats": ["By our own rule, a cell is partly crystallised if its cations' strongest Bragg peak is over half a perfect crystal's. Glassy ones have 0.15 to 0.4 of it, and some lie between.", "The hybrid's gaps of these glasses can miss those of real films by about 2 eV either way. Silica's is 9.9 eV against a measured 8.9 (Afanas'ev and Stesmans, 2000), and MgO's barriers on GaN are 2.3 eV for holes and 0.1 for electrons, against a measured 1.2 and 2.8 (Supardan and colleagues, 2019)."], "quench_ps": 13.8, "partly_crystallised": false, "strongest_bragg_peak_of_the_cations": 0.2, "barriers_ev": {"electrons": 0.446, "holes": 3.215}, "r2scan_gap_at_one_k_point_ev": 2.802, "largest_force_left_ev_angstrom": 0.788, "structure_from_learned_potential": {"lattice_angstrom": [[9.228, 5.328, 0.0], [-9.228, 5.328, 0.0], [0.0, 0.0, 45.489]], "sites_fractional": [["Si", 0.9993, 0.501, 0.6007], ["Si", 0.1666, 0.8308, 0.6023], ["Si", 0.9986, 0.0017, 0.6034], ["Si", 0.1674, 0.3346, 0.6027], ["Si", 0.3349, 0.6683, 0.6028], ["Si", 0.3339, 0.1641, 0.6029], ["Si", 0.502, 0.503, 0.6031], ["Si", 0.6694, 0.8379, 0.6019], ["Si", 0.501, 0.9981, 0.6017], ["Si", 0.6678, 0.3344, 0.6037], ["Si", 0.8355, 0.6711, 0.603], ["Si", 0.836, 0.1723, 0.6018], ["C", 0.1686, 0.6664, 0.5882], ["C", 0.3338, 0.9996, 0.5886], ["C", 0.1676, 0.1673, 0.5896], ["C", 0.3346, 0.5009, 0.5891], ["C", 0.5007, 0.832, 0.5883], ["C", 0.5004, 0.3341, 0.59], ["C", 0.6675, 0.669, 0.5892], ["C", 0.8348, 0.0033, 0.5885], ["C", 0.6671, 0.169, 0.5887], ["C", 0.8318, 0.5014, 0.5887], ["C", 0.0011, 0.8364, 0.5888], ["C", 0.0032, 0.3358, 0.588], ["Si", 0.1673, 0.6667, 0.5469], ["Si", 0.3332, 0.0001, 0.5472], ["Si", 0.1667, 0.1665, 0.5475], ["Si", 0.3335, 0.5002, 0.5473], ["Si", 0.4999, 0.8328, 0.547], ["Si", 0.5001, 0.3334, 0.5476], ["Si", 0.6667, 0.667, 0.5473], ["Si", 0.8336, 0.0004, 0.5471], ["Si", 0.6667, 0.1674, 0.5472], ["Si", 0.8325, 0.5001, 0.5472], ["Si", 0.0, 0.834, 0.5474], ["Si", 0.0008, 0.3336, 0.5468], ["C", 0.1667, 0.5, 0.5334], ["C", 0.3333, 0.8333, 0.5334], ["C", 0.1667, 1.0, 0.5334], ["C", 0.3333, 0.3333, 0.5334], ["C", 0.5, 0.6667, 0.5334], ["C", 0.5, 0.1667, 0.5334], ["C", 0.6667, 0.5, 0.5334], ["C", 0.8333, 0.8333, 0.5334], ["C", 0.6667, 1.0, 0.5334], ["C", 0.8333, 0.3333, 0.5334], ["C", 0.0, 0.6667, 0.5334], ["C", 0.0, 0.1667, 0.5334], ["Si", 0.1667, 0.5, 0.4917], ["Si", 0.3333, 0.8333, 0.4917], ["Si", 0.1667, 1.0, 0.4917], ["Si", 0.3333, 0.3333, 0.4917], ["Si", 0.5, 0.6667, 0.4917], ["Si", 0.5, 0.1667, 0.4917], ["Si", 0.6667, 0.5, 0.4917], ["Si", 0.8333, 0.8333, 0.4917], ["Si", 0.6667, 1.0, 0.4917], ["Si", 0.8333, 0.3333, 0.4917], ["Si", 0.0, 0.6667, 0.4917], ["Si", 0.0, 0.1667, 0.4917], ["C", 0.1667, 0.6667, 0.4779], ["C", 0.3333, 0.0, 0.4779], ["C", 0.1667, 0.1667, 0.4779], ["C", 0.3333, 0.5, 0.4779], ["C", 0.5, 0.8333, 0.4779], ["C", 0.5, 0.3333, 0.4779], ["C", 0.6667, 0.6667, 0.4779], ["C", 0.8333, 0.0, 0.4779], ["C", 0.6667, 0.1667, 0.4779], ["C", 0.8333, 0.5, 0.4779], ["C", 0.0, 0.8333, 0.4779], ["C", 0.0, 0.3333, 0.4779], ["Si", 0.1667, 0.6667, 0.4364], ["Si", 0.3333, 0.0, 0.4364], ["Si", 0.1667, 0.1667, 0.4364], ["Si", 0.3333, 0.5, 0.4364], ["Si", 0.5, 0.8333, 0.4364], ["Si", 0.5, 0.3333, 0.4364], ["Si", 0.6667, 0.6667, 0.4364], ["Si", 0.8333, 0.0, 0.4364], ["Si", 0.6667, 0.1667, 0.4364], ["Si", 0.8333, 0.5, 0.4364], ["Si", 0.0, 0.8333, 0.4364], ["Si", 0.0, 0.3333, 0.4364], ["C", 1.0, 0.5, 0.4227], ["C", 0.1667, 0.8333, 0.4227], ["C", 0.0, 0.0, 0.4227], ["C", 0.1667, 0.3333, 0.4227], ["C", 0.3333, 0.6667, 0.4227], ["C", 0.3333, 0.1667, 0.4227], ["C", 0.5, 0.5, 0.4227], ["C", 0.6667, 0.8333, 0.4227], ["C", 0.5, 1.0, 0.4227], ["C", 0.6667, 0.3333, 0.4227], ["C", 0.8333, 0.6667, 0.4227], ["C", 0.8333, 0.1667, 0.4227], ["Si", 1.0, 0.5, 0.381], ["Si", 0.1667, 0.8333, 0.381], ["Si", 0.0, 0.0, 0.381], ["Si", 0.1667, 0.3333, 0.381], ["Si", 0.3333, 0.6667, 0.381], ["Si", 0.3333, 0.1667, 0.381], ["Si", 0.5, 0.5, 0.381], ["Si", 0.6667, 0.8333, 0.381], ["Si", 0.5, 1.0, 0.381], ["Si", 0.6667, 0.3333, 0.381], ["Si", 0.8333, 0.6667, 0.381], ["Si", 0.8333, 0.1667, 0.381], ["C", 0.1667, 0.6667, 0.3672], ["C", 0.3333, 0.0, 0.3672], ["C", 0.1667, 0.1667, 0.3672], ["C", 0.3333, 0.5, 0.3672], ["C", 0.5, 0.8333, 0.3672], ["C", 0.5, 0.3333, 0.3672], ["C", 0.6667, 0.6667, 0.3672], ["C", 0.8333, 0.0, 0.3672], ["C", 0.6667, 0.1667, 0.3672], ["C", 0.8333, 0.5, 0.3672], ["C", 0.0, 0.8333, 0.3672], ["C", 0.0, 0.3333, 0.3672], ["H", 0.1667, 0.6667, 0.3436], ["H", 0.3333, 0.0, 0.3436], ["H", 0.1667, 0.1667, 0.3436], ["H", 0.3333, 0.5, 0.3436], ["H", 0.5, 0.8333, 0.3436], ["H", 0.5, 0.3333, 0.3436], ["H", 0.6667, 0.6667, 0.3436], ["H", 0.8333, 0.0, 0.3436], ["H", 0.6667, 0.1667, 0.3436], ["H", 0.8333, 0.5, 0.3436], ["H", 0.0, 0.8333, 0.3436], ["H", 0.0, 0.3333, 0.3436], ["Si", 0.9926, 0.4994, 0.9975], ["Si", 0.1627, 0.8386, 0.9966], ["Si", 0.0035, 0.0089, 0.0015], ["Si", 0.165, 0.3397, 0.0032], ["Si", 0.3329, 0.6701, 0.9983], ["Si", 0.3303, 0.1722, 0.9998], ["Si", 0.4935, 0.502, 0.0008], ["Si", 0.6631, 0.8383, 0.0018], ["Si", 0.4976, 0.0047, 0.0007], ["Si", 0.6639, 0.3386, 0.9986], ["Si", 0.8265, 0.6702, 0.9992], ["Si", 0.8336, 0.1682, 0.0019], ["C", 0.1633, 0.6699, 0.0107], ["C", 0.3281, 0.0032, 0.013], ["C", 0.1671, 0.1721, 0.0155], ["C", 0.3302, 0.5058, 0.0149], ["C", 0.4958, 0.836, 0.0143], ["C", 0.4973, 0.3348, 0.0136], ["C", 0.6621, 0.67, 0.0142], ["C", 0.8344, 0.0028, 0.0147], ["C", 0.6672, 0.1717, 0.0136], ["C", 0.8302, 0.5044, 0.0131], ["C", 0.9979, 0.8373, 0.0125], ["C", 0.9966, 0.3368, 0.0144], ["Si", 0.166, 0.6675, 0.0539], ["Si", 0.3318, 0.0002, 0.0548], ["Si", 0.1672, 0.1673, 0.0562], ["Si", 0.3331, 0.5018, 0.0558], ["Si", 0.4985, 0.833, 0.0555], ["Si", 0.4997, 0.3331, 0.0551], ["Si", 0.666, 0.6669, 0.0554], ["Si", 0.8338, 0.0003, 0.0561], ["Si", 0.6669, 0.1681, 0.0553], ["Si", 0.8328, 0.5007, 0.0547], ["Si", 0.0, 0.8337, 0.0548], ["Si", 0.9991, 0.3344, 0.0557], ["C", 0.1667, 0.5, 0.0691], ["C", 0.3333, 0.8333, 0.0691], ["C", 0.1667, 1.0, 0.0691], ["C", 0.3333, 0.3333, 0.0691], ["C", 0.5, 0.6667, 0.0691], ["C", 0.5, 0.1667, 0.0691], ["C", 0.6667, 0.5, 0.0691], ["C", 0.8333, 0.8333, 0.0691], ["C", 0.6667, 1.0, 0.0691], ["C", 0.8333, 0.3333, 0.0691], ["C", 0.0, 0.6667, 0.0691], ["C", 0.0, 0.1667, 0.0691], ["Si", 0.1667, 0.5, 0.1107], ["Si", 0.3333, 0.8333, 0.1107], ["Si", 0.1667, 1.0, 0.1107], ["Si", 0.3333, 0.3333, 0.1107], ["Si", 0.5, 0.6667, 0.1107], ["Si", 0.5, 0.1667, 0.1107], ["Si", 0.6667, 0.5, 0.1107], ["Si", 0.8333, 0.8333, 0.1107], ["Si", 0.6667, 1.0, 0.1107], ["Si", 0.8333, 0.3333, 0.1107], ["Si", 0.0, 0.6667, 0.1107], ["Si", 0.0, 0.1667, 0.1107], ["C", 0.1667, 0.6667, 0.1246], ["C", 0.3333, 0.0, 0.1246], ["C", 0.1667, 0.1667, 0.1246], ["C", 0.3333, 0.5, 0.1246], ["C", 0.5, 0.8333, 0.1246], ["C", 0.5, 0.3333, 0.1246], ["C", 0.6667, 0.6667, 0.1246], ["C", 0.8333, 0.0, 0.1246], ["C", 0.6667, 0.1667, 0.1246], ["C", 0.8333, 0.5, 0.1246], ["C", 0.0, 0.8333, 0.1246], ["C", 0.0, 0.3333, 0.1246], ["Si", 0.1667, 0.6667, 0.1661], ["Si", 0.3333, 0.0, 0.1661], ["Si", 0.1667, 0.1667, 0.1661], ["Si", 0.3333, 0.5, 0.1661], ["Si", 0.5, 0.8333, 0.1661], ["Si", 0.5, 0.3333, 0.1661], ["Si", 0.6667, 0.6667, 0.1661], ["Si", 0.8333, 0.0, 0.1661], ["Si", 0.6667, 0.1667, 0.1661], ["Si", 0.8333, 0.5, 0.1661], ["Si", 0.0, 0.8333, 0.1661], ["Si", 0.0, 0.3333, 0.1661], ["C", 1.0, 0.5, 0.1798], ["C", 0.1667, 0.8333, 0.1798], ["C", 0.0, 0.0, 0.1798], ["C", 0.1667, 0.3333, 0.1798], ["C", 0.3333, 0.6667, 0.1798], ["C", 0.3333, 0.1667, 0.1798], ["C", 0.5, 0.5, 0.1798], ["C", 0.6667, 0.8333, 0.1798], ["C", 0.5, 1.0, 0.1798], ["C", 0.6667, 0.3333, 0.1798], ["C", 0.8333, 0.6667, 0.1798], ["C", 0.8333, 0.1667, 0.1798], ["Si", 1.0, 0.5, 0.2214], ["Si", 0.1667, 0.8333, 0.2214], ["Si", 0.0, 0.0, 0.2214], ["Si", 0.1667, 0.3333, 0.2214], ["Si", 0.3333, 0.6667, 0.2214], ["Si", 0.3333, 0.1667, 0.2214], ["Si", 0.5, 0.5, 0.2214], ["Si", 0.6667, 0.8333, 0.2214], ["Si", 0.5, 1.0, 0.2214], ["Si", 0.6667, 0.3333, 0.2214], ["Si", 0.8333, 0.6667, 0.2214], ["Si", 0.8333, 0.1667, 0.2214], ["C", 0.1667, 0.6667, 0.2353], ["C", 0.3333, 0.0, 0.2353], ["C", 0.1667, 0.1667, 0.2353], ["C", 0.3333, 0.5, 0.2353], ["C", 0.5, 0.8333, 0.2353], ["C", 0.5, 0.3333, 0.2353], ["C", 0.6667, 0.6667, 0.2353], ["C", 0.8333, 0.0, 0.2353], ["C", 0.6667, 0.1667, 0.2353], ["C", 0.8333, 0.5, 0.2353], ["C", 0.0, 0.8333, 0.2353], ["C", 0.0, 0.3333, 0.2353], ["H", 0.1667, 0.6667, 0.2588], ["H", 0.3333, 0.0, 0.2588], ["H", 0.1667, 0.1667, 0.2588], ["H", 0.3333, 0.5, 0.2588], ["H", 0.5, 0.8333, 0.2588], ["H", 0.5, 0.3333, 0.2588], ["H", 0.6667, 0.6667, 0.2588], ["H", 0.8333, 0.0, 0.2588], ["H", 0.6667, 0.1667, 0.2588], ["H", 0.8333, 0.5, 0.2588], ["H", 0.0, 0.8333, 0.2588], ["H", 0.0, 0.3333, 0.2588], ["O", 0.66, 0.3517, 0.7419], ["O", 0.7419, 0.7858, 0.8647], ["Lu", 0.1156, 0.0003, 0.7898], ["Lu", 0.8213, 0.0295, 0.6657], ["O", 0.3534, 0.82, 0.7931], ["Lu", 0.7936, 0.1831, 0.8091], ["O", 0.4782, 0.4956, 0.9663], ["Si", 0.6211, 0.7169, 0.8381], ["O", 0.4811, 0.9885, 0.7443], ["O", 0.5338, 0.3881, 0.8995], ["O", 0.3341, 0.9665, 0.8363], ["Si", 0.821, 0.9281, 0.7895], ["O", 0.6715, 0.0575, 0.922], ["O", 0.9932, 0.4987, 0.6365], ["O", 0.6522, 0.8183, 0.7046], ["O", 0.8369, 0.1517, 0.9649], ["O", 0.9936, 0.0066, 0.6399], ["O", 0.9995, 0.8102, 0.6997], ["O", 0.8114, 0.6592, 0.9071], ["Lu", 0.3075, 0.544, 0.8348], ["O", 0.1601, 0.1184, 0.7492], ["O", 0.1527, 0.2245, 0.9167], ["O", 0.3809, 0.7981, 0.91], ["O", 0.6941, 0.791, 0.807], ["O", 0.5844, 0.1359, 0.8066], ["Lu", 0.5324, 0.1334, 0.6679], ["O", 0.9559, 0.0441, 0.8091], ["Lu", 0.4864, 0.4176, 0.7953], ["Lu", 0.9614, 0.8448, 0.9328], ["Si", 0.8361, 0.2628, 0.8713], ["O", 0.2291, 0.5051, 0.9159], ["O", 0.8992, 0.3622, 0.8419], ["O", 0.8375, 0.6742, 0.6387], ["Lu", 0.8209, 0.7776, 0.7231], ["O", 0.0159, 0.5381, 0.6933], ["O", 0.9139, 0.0404, 0.7141], ["O", 0.5225, 0.6757, 0.9161], ["Lu", 0.1382, 0.9544, 0.6657], ["Lu", 0.6188, 0.8882, 0.8887], ["O", 0.816, 0.6788, 0.9638], ["O", 0.1818, 0.1534, 0.695], ["O", 0.3042, 0.1756, 0.9627], ["Si", 0.5448, 0.2619, 0.8843], ["O", 0.5114, 0.2517, 0.8487], ["Lu", 0.0819, 0.6982, 0.7241], ["Lu", 0.8048, 0.308, 0.9367], ["O", 0.6751, 0.8471, 0.6385], ["O", 0.7247, 0.3036, 0.889], ["Lu", 0.3591, 0.9596, 0.9315], ["Si", 0.4495, 0.128, 0.8233], ["Lu", 0.6792, 0.0044, 0.729], ["Si", 0.5844, 0.4244, 0.7215], ["Si", 0.7881, 0.4543, 0.7657], ["O", 0.2165, 0.896, 0.754], ["Si", 0.1426, 0.3544, 0.8978], ["Lu", 0.153, 0.5046, 0.6652], ["Lu", 0.3, 0.4992, 0.7428], ["O", 0.6686, 0.8643, 0.9664], ["Si", 0.2433, 0.8118, 0.8194], ["O", 0.1631, 0.8202, 0.6375], ["Lu", 0.8407, 0.5211, 0.6651], ["O", 0.1738, 0.3414, 0.6396], ["O", 0.5031, 0.9884, 0.6369], ["O", 0.3433, 0.6732, 0.9622], ["O", 0.4994, 0.7571, 0.849], ["O", 0.3407, 0.514, 0.692], ["O", 0.3559, 0.1749, 0.8005], ["O", 0.1098, 0.3196, 0.7279], ["O", 0.8621, 0.6372, 0.8508], ["O", 0.9707, 0.4697, 0.9626], ["O", 0.9628, 0.3052, 0.8973], ["Lu", 0.3391, 0.0974, 0.7286], ["O", 0.3197, 0.4766, 0.7899], ["O", 0.4967, 0.0118, 0.9659], ["O", 0.7532, 0.0197, 0.7743], ["O", 0.3372, 0.6635, 0.6397], ["O", 0.8458, 0.1843, 0.6371], ["O", 0.3257, 0.9892, 0.6914], ["O", 0.6961, 0.5591, 0.7015], ["O", 0.0215, 0.8776, 0.8867], ["O", 0.4994, 0.5077, 0.6399], ["O", 0.1982, 0.3772, 0.8648], ["O", 0.4806, 0.2914, 0.6996], ["Si", 0.3431, 0.851, 0.7588], ["O", 0.6951, 0.1123, 0.6909], ["Lu", 0.3361, 0.3292, 0.6669], ["Si", 0.8701, 0.7436, 0.876], ["O", 0.6683, 0.3357, 0.6407], ["O", 0.6628, 0.3418, 0.9627], ["O", 0.718, 0.4936, 0.7934], ["O", 0.8918, 0.8661, 0.7662], ["O", 0.7544, 0.0991, 0.8586], ["Si", 0.1696, 0.1984, 0.9511], ["Lu", 0.6151, 0.5457, 0.9311], ["Lu", 0.94, 0.5625, 0.8206], ["O", 0.4463, 0.1077, 0.8988], ["O", 0.1575, 0.8549, 0.9601], ["O", 0.0282, 0.0403, 0.9642], ["O", 0.283, 0.6975, 0.741], ["O", 0.5234, 0.544, 0.8334], ["O", 0.094, 0.8001, 0.8072], ["Lu", 0.5191, 0.6857, 0.6672], ["O", 0.8927, 0.6059, 0.7485], ["O", 0.8751, 0.3831, 0.7812], ["O", 0.1806, 0.6533, 0.8344], ["Si", 0.3679, 0.6564, 0.927], ["Si", 0.0831, 0.1595, 0.7223], ["Si", 0.7522, 0.0, 0.9439], ["O", 0.4892, 0.4598, 0.7449], ["O", 0.3338, 0.159, 0.6398], ["O", 0.1624, 0.3283, 0.9674], ["O", 0.8237, 0.9404, 0.9207]]}, "structure_after_r2scan": {"lattice_angstrom": [[9.228, 5.328, 0.0], [-9.228, 5.328, 0.0], [0.0, 0.0, 45.489]], "sites_fractional": [["Si", 0.0016, 0.5005, 0.6009], ["Si", 0.1674, 0.8309, 0.6024], ["Si", 0.0005, 0.9999, 0.604], ["Si", 0.169, 0.3339, 0.603], ["Si", 0.3355, 0.6682, 0.6025], ["Si", 0.3355, 0.1637, 0.603], ["Si", 0.5038, 0.5038, 0.603], ["Si", 0.6709, 0.8377, 0.6013], ["Si", 0.5015, 0.9976, 0.6018], ["Si", 0.6701, 0.335, 0.6036], ["Si", 0.8363, 0.6704, 0.6031], ["Si", 0.8358, 0.1702, 0.6021], ["C", 0.1693, 0.6664, 0.5883], ["C", 0.3347, 0.9991, 0.5886], ["C", 0.1687, 0.1666, 0.59], ["C", 0.3356, 0.5008, 0.5892], ["C", 0.5016, 0.8321, 0.5882], ["C", 0.502, 0.3345, 0.5902], ["C", 0.6691, 0.6687, 0.589], ["C", 0.837, 0.003, 0.5886], ["C", 0.6678, 0.1685, 0.5888], ["C", 0.8341, 0.5014, 0.5889], ["C", 0.0018, 0.8352, 0.589], ["C", 0.0036, 0.3345, 0.5884], ["Si", 0.1674, 0.6667, 0.547], ["Si", 0.3333, 0.9999, 0.5473], ["Si", 0.1667, 0.1663, 0.5477], ["Si", 0.3336, 0.5001, 0.5474], ["Si", 0.4999, 0.8327, 0.5469], ["Si", 0.5004, 0.3334, 0.5477], ["Si", 0.667, 0.6669, 0.5473], ["Si", 0.8342, 0.0004, 0.5472], ["Si", 0.6668, 0.1673, 0.5473], ["Si", 0.833, 0.5, 0.5473], ["Si", 0.0001, 0.8339, 0.5475], ["Si", 0.0009, 0.3333, 0.547], ["C", 0.1667, 0.5, 0.5334], ["C", 0.3333, 0.8333, 0.5334], ["C", 0.1667, 1.0, 0.5334], ["C", 0.3333, 0.3333, 0.5334], ["C", 0.5, 0.6667, 0.5334], ["C", 0.5, 0.1667, 0.5334], ["C", 0.6667, 0.5, 0.5334], ["C", 0.8333, 0.8333, 0.5334], ["C", 0.6667, 1.0, 0.5334], ["C", 0.8333, 0.3333, 0.5334], ["C", 0.0, 0.6667, 0.5334], ["C", 0.0, 0.1667, 0.5334], ["Si", 0.1667, 0.5, 0.4917], ["Si", 0.3333, 0.8333, 0.4917], ["Si", 0.1667, 1.0, 0.4917], ["Si", 0.3333, 0.3333, 0.4917], ["Si", 0.5, 0.6667, 0.4917], ["Si", 0.5, 0.1667, 0.4917], ["Si", 0.6667, 0.5, 0.4917], ["Si", 0.8333, 0.8333, 0.4917], ["Si", 0.6667, 1.0, 0.4917], ["Si", 0.8333, 0.3333, 0.4917], ["Si", 0.0, 0.6667, 0.4917], ["Si", 0.0, 0.1667, 0.4917], ["C", 0.1667, 0.6667, 0.4779], ["C", 0.3333, 0.0, 0.4779], ["C", 0.1667, 0.1667, 0.4779], ["C", 0.3333, 0.5, 0.4779], ["C", 0.5, 0.8333, 0.4779], ["C", 0.5, 0.3333, 0.4779], ["C", 0.6667, 0.6667, 0.4779], ["C", 0.8333, 0.0, 0.4779], ["C", 0.6667, 0.1667, 0.4779], ["C", 0.8333, 0.5, 0.4779], ["C", 0.0, 0.8333, 0.4779], ["C", 0.0, 0.3333, 0.4779], ["Si", 0.1667, 0.6667, 0.4364], ["Si", 0.3333, 0.0, 0.4364], ["Si", 0.1667, 0.1667, 0.4364], ["Si", 0.3333, 0.5, 0.4364], ["Si", 0.5, 0.8333, 0.4364], ["Si", 0.5, 0.3333, 0.4364], ["Si", 0.6667, 0.6667, 0.4364], ["Si", 0.8333, 0.0, 0.4364], ["Si", 0.6667, 0.1667, 0.4364], ["Si", 0.8333, 0.5, 0.4364], ["Si", 0.0, 0.8333, 0.4364], ["Si", 0.0, 0.3333, 0.4364], ["C", 1.0, 0.5, 0.4227], ["C", 0.1667, 0.8333, 0.4227], ["C", 0.0, 0.0, 0.4227], ["C", 0.1667, 0.3333, 0.4227], ["C", 0.3333, 0.6667, 0.4227], ["C", 0.3333, 0.1667, 0.4227], ["C", 0.5, 0.5, 0.4227], ["C", 0.6667, 0.8333, 0.4227], ["C", 0.5, 1.0, 0.4227], ["C", 0.6667, 0.3333, 0.4227], ["C", 0.8333, 0.6667, 0.4227], ["C", 0.8333, 0.1667, 0.4227], ["Si", 1.0, 0.5, 0.381], ["Si", 0.1667, 0.8333, 0.381], ["Si", 0.0, 0.0, 0.381], ["Si", 0.1667, 0.3333, 0.381], ["Si", 0.3333, 0.6667, 0.381], ["Si", 0.3333, 0.1667, 0.381], ["Si", 0.5, 0.5, 0.381], ["Si", 0.6667, 0.8333, 0.381], ["Si", 0.5, 1.0, 0.381], ["Si", 0.6667, 0.3333, 0.381], ["Si", 0.8333, 0.6667, 0.381], ["Si", 0.8333, 0.1667, 0.381], ["C", 0.1667, 0.6667, 0.3672], ["C", 0.3333, 0.0, 0.3672], ["C", 0.1667, 0.1667, 0.3672], ["C", 0.3333, 0.5, 0.3672], ["C", 0.5, 0.8333, 0.3672], ["C", 0.5, 0.3333, 0.3672], ["C", 0.6667, 0.6667, 0.3672], ["C", 0.8333, 0.0, 0.3672], ["C", 0.6667, 0.1667, 0.3672], ["C", 0.8333, 0.5, 0.3672], ["C", 0.0, 0.8333, 0.3672], ["C", 0.0, 0.3333, 0.3672], ["H", 0.1667, 0.6667, 0.3436], ["H", 0.3333, 0.0, 0.3436], ["H", 0.1667, 0.1667, 0.3436], ["H", 0.3333, 0.5, 0.3436], ["H", 0.5, 0.8333, 0.3436], ["H", 0.5, 0.3333, 0.3436], ["H", 0.6667, 0.6667, 0.3436], ["H", 0.8333, 0.0, 0.3436], ["H", 0.6667, 0.1667, 0.3436], ["H", 0.8333, 0.5, 0.3436], ["H", 0.0, 0.8333, 0.3436], ["H", 0.0, 0.3333, 0.3436], ["Si", 0.9933, 0.4948, 0.9972], ["Si", 0.1651, 0.8348, 0.9968], ["Si", 0.0041, 0.0048, 0.0019], ["Si", 0.1657, 0.3358, 0.0027], ["Si", 0.3346, 0.6657, 0.9979], ["Si", 0.3319, 0.1688, 0.0001], ["Si", 0.4944, 0.4985, 0.0005], ["Si", 0.6642, 0.8351, 0.0019], ["Si", 0.4985, 0.0014, 0.0], ["Si", 0.6654, 0.3361, 0.9982], ["Si", 0.8273, 0.6666, 0.9999], ["Si", 0.8349, 0.1646, 0.0016], ["C", 0.1648, 0.6659, 0.0102], ["C", 0.33, 0.0004, 0.0128], ["C", 0.1679, 0.1691, 0.0155], ["C", 0.331, 0.5022, 0.0145], ["C", 0.4965, 0.8331, 0.0138], ["C", 0.499, 0.3324, 0.0134], ["C", 0.6626, 0.6671, 0.0142], ["C", 0.835, 0.9998, 0.0147], ["C", 0.6681, 0.1689, 0.0129], ["C", 0.8316, 0.5013, 0.0129], ["C", 0.9995, 0.8341, 0.0125], ["C", 0.9978, 0.3334, 0.0141], ["Si", 0.1662, 0.6665, 0.0538], ["Si", 0.3322, 0.9997, 0.0548], ["Si", 0.1672, 0.1669, 0.0562], ["Si", 0.3331, 0.5011, 0.0556], ["Si", 0.4985, 0.8325, 0.0552], ["Si", 0.5001, 0.3328, 0.0551], ["Si", 0.6657, 0.6664, 0.0554], ["Si", 0.8339, 0.9999, 0.056], ["Si", 0.6671, 0.1676, 0.0549], ["Si", 0.8329, 0.4999, 0.0546], ["Si", 0.0002, 0.8332, 0.0549], ["Si", 0.9993, 0.3338, 0.0555], ["C", 0.1667, 0.5, 0.0691], ["C", 0.3333, 0.8333, 0.0691], ["C", 0.1667, 1.0, 0.0691], ["C", 0.3333, 0.3333, 0.0691], ["C", 0.5, 0.6667, 0.0691], ["C", 0.5, 0.1667, 0.0691], ["C", 0.6667, 0.5, 0.0691], ["C", 0.8333, 0.8333, 0.0691], ["C", 0.6667, 1.0, 0.0691], ["C", 0.8333, 0.3333, 0.0691], ["C", 0.0, 0.6667, 0.0691], ["C", 0.0, 0.1667, 0.0691], ["Si", 0.1667, 0.5, 0.1107], ["Si", 0.3333, 0.8333, 0.1107], ["Si", 0.1667, 1.0, 0.1107], ["Si", 0.3333, 0.3333, 0.1107], ["Si", 0.5, 0.6667, 0.1107], ["Si", 0.5, 0.1667, 0.1107], ["Si", 0.6667, 0.5, 0.1107], ["Si", 0.8333, 0.8333, 0.1107], ["Si", 0.6667, 1.0, 0.1107], ["Si", 0.8333, 0.3333, 0.1107], ["Si", 0.0, 0.6667, 0.1107], ["Si", 0.0, 0.1667, 0.1107], ["C", 0.1667, 0.6667, 0.1246], ["C", 0.3333, 0.0, 0.1246], ["C", 0.1667, 0.1667, 0.1246], ["C", 0.3333, 0.5, 0.1246], ["C", 0.5, 0.8333, 0.1246], ["C", 0.5, 0.3333, 0.1246], ["C", 0.6667, 0.6667, 0.1246], ["C", 0.8333, 0.0, 0.1246], ["C", 0.6667, 0.1667, 0.1246], ["C", 0.8333, 0.5, 0.1246], ["C", 0.0, 0.8333, 0.1246], ["C", 0.0, 0.3333, 0.1246], ["Si", 0.1667, 0.6667, 0.1661], ["Si", 0.3333, 0.0, 0.1661], ["Si", 0.1667, 0.1667, 0.1661], ["Si", 0.3333, 0.5, 0.1661], ["Si", 0.5, 0.8333, 0.1661], ["Si", 0.5, 0.3333, 0.1661], ["Si", 0.6667, 0.6667, 0.1661], ["Si", 0.8333, 0.0, 0.1661], ["Si", 0.6667, 0.1667, 0.1661], ["Si", 0.8333, 0.5, 0.1661], ["Si", 0.0, 0.8333, 0.1661], ["Si", 0.0, 0.3333, 0.1661], ["C", 1.0, 0.5, 0.1798], ["C", 0.1667, 0.8333, 0.1798], ["C", 0.0, 0.0, 0.1798], ["C", 0.1667, 0.3333, 0.1798], ["C", 0.3333, 0.6667, 0.1798], ["C", 0.3333, 0.1667, 0.1798], ["C", 0.5, 0.5, 0.1798], ["C", 0.6667, 0.8333, 0.1798], ["C", 0.5, 1.0, 0.1798], ["C", 0.6667, 0.3333, 0.1798], ["C", 0.8333, 0.6667, 0.1798], ["C", 0.8333, 0.1667, 0.1798], ["Si", 1.0, 0.5, 0.2214], ["Si", 0.1667, 0.8333, 0.2214], ["Si", 0.0, 0.0, 0.2214], ["Si", 0.1667, 0.3333, 0.2214], ["Si", 0.3333, 0.6667, 0.2214], ["Si", 0.3333, 0.1667, 0.2214], ["Si", 0.5, 0.5, 0.2214], ["Si", 0.6667, 0.8333, 0.2214], ["Si", 0.5, 1.0, 0.2214], ["Si", 0.6667, 0.3333, 0.2214], ["Si", 0.8333, 0.6667, 0.2214], ["Si", 0.8333, 0.1667, 0.2214], ["C", 0.1667, 0.6667, 0.2353], ["C", 0.3333, 0.0, 0.2353], ["C", 0.1667, 0.1667, 0.2353], ["C", 0.3333, 0.5, 0.2353], ["C", 0.5, 0.8333, 0.2353], ["C", 0.5, 0.3333, 0.2353], ["C", 0.6667, 0.6667, 0.2353], ["C", 0.8333, 0.0, 0.2353], ["C", 0.6667, 0.1667, 0.2353], ["C", 0.8333, 0.5, 0.2353], ["C", 0.0, 0.8333, 0.2353], ["C", 0.0, 0.3333, 0.2353], ["H", 0.1667, 0.6667, 0.2588], ["H", 0.3333, 0.0, 0.2588], ["H", 0.1667, 0.1667, 0.2588], ["H", 0.3333, 0.5, 0.2588], ["H", 0.5, 0.8333, 0.2588], ["H", 0.5, 0.3333, 0.2588], ["H", 0.6667, 0.6667, 0.2588], ["H", 0.8333, 0.0, 0.2588], ["H", 0.6667, 0.1667, 0.2588], ["H", 0.8333, 0.5, 0.2588], ["H", 0.0, 0.8333, 0.2588], ["H", 0.0, 0.3333, 0.2588], ["O", 0.6616, 0.3176, 0.7408], ["O", 0.7588, 0.7477, 0.8673], ["Lu", 0.1337, 0.9733, 0.7874], ["Lu", 0.8242, 0.0219, 0.666], ["O", 0.3634, 0.7941, 0.7928], ["Lu", 0.7962, 0.1093, 0.811], ["O", 0.4799, 0.4889, 0.9658], ["Si", 0.6415, 0.6755, 0.8406], ["O", 0.4993, 0.9693, 0.7452], ["O", 0.5489, 0.3675, 0.8983], ["O", 0.3365, 0.932, 0.8374], ["Si", 0.8257, 0.8639, 0.7885], ["O", 0.6803, 0.0435, 0.9207], ["O", 0.0008, 0.4992, 0.6369], ["O", 0.6761, 0.8318, 0.6996], ["O", 0.8404, 0.1467, 0.9642], ["O", 0.9968, 0.9999, 0.6407], ["O", 0.015, 0.8026, 0.7017], ["O", 0.8301, 0.6238, 0.9095], ["Lu", 0.3264, 0.5213, 0.8356], ["O", 0.1872, 0.1022, 0.7472], ["O", 0.1565, 0.209, 0.9168], ["O", 0.4003, 0.7798, 0.909], ["O", 0.7238, 0.7245, 0.8089], ["O", 0.5908, 0.0784, 0.8107], ["Lu", 0.5531, 0.1399, 0.6677], ["O", 0.9561, 0.9995, 0.8061], ["Lu", 0.5026, 0.383, 0.7984], ["Lu", 0.9683, 0.8297, 0.9345], ["Si", 0.8463, 0.2377, 0.8694], ["O", 0.2406, 0.4908, 0.9145], ["O", 0.9027, 0.3206, 0.8376], ["O", 0.836, 0.6701, 0.6389], ["Lu", 0.8345, 0.7939, 0.7201], ["O", 0.0224, 0.5323, 0.6947], ["O", 0.9285, 0.0404, 0.7198], ["O", 0.5339, 0.6502, 0.9168], ["Lu", 0.1531, 0.9577, 0.6677], ["Lu", 0.6351, 0.8627, 0.8898], ["O", 0.8158, 0.6714, 0.9643], ["O", 0.1738, 0.1596, 0.6923], ["O", 0.307, 0.1712, 0.9631], ["Si", 0.5521, 0.2375, 0.8827], ["O", 0.5127, 0.2223, 0.847], ["Lu", 0.0713, 0.6698, 0.7295], ["Lu", 0.8079, 0.3002, 0.9357], ["O", 0.6769, 0.847, 0.6377], ["O", 0.7308, 0.2773, 0.8856], ["Lu", 0.3613, 0.9339, 0.9302], ["Si", 0.4589, 0.0889, 0.8237], ["Lu", 0.726, 0.0499, 0.7345], ["Si", 0.6051, 0.419, 0.7236], ["Si", 0.7871, 0.3679, 0.767], ["O", 0.2347, 0.8809, 0.7538], ["Si", 0.15, 0.3379, 0.8974], ["Lu", 0.1604, 0.5037, 0.6657], ["Lu", 0.3242, 0.4908, 0.7448], ["O", 0.6715, 0.8598, 0.9663], ["Si", 0.2513, 0.781, 0.8191], ["O", 0.1636, 0.8221, 0.6377], ["Lu", 0.8529, 0.5249, 0.6651], ["O", 0.1783, 0.3421, 0.6398], ["O", 0.5038, 0.9884, 0.6371], ["O", 0.3466, 0.6639, 0.9614], ["O", 0.5295, 0.7339, 0.8476], ["O", 0.3506, 0.5121, 0.6929], ["O", 0.3746, 0.136, 0.7981], ["O", 0.1305, 0.3107, 0.7347], ["O", 0.8872, 0.6076, 0.8524], ["O", 0.9695, 0.4609, 0.9622], ["O", 0.9729, 0.2947, 0.8959], ["Lu", 0.384, 0.0948, 0.7322], ["O", 0.3407, 0.4521, 0.7919], ["O", 0.4973, 0.0062, 0.9649], ["O", 0.7308, 0.928, 0.7743], ["O", 0.3373, 0.6642, 0.6396], ["O", 0.8398, 0.1757, 0.6377], ["O", 0.3501, 0.0078, 0.6922], ["O", 0.7367, 0.5584, 0.7081], ["O", 0.0346, 0.8491, 0.8891], ["O", 0.5036, 0.5118, 0.6399], ["O", 0.2052, 0.3517, 0.8644], ["O", 0.4948, 0.3016, 0.6999], ["Si", 0.3572, 0.8302, 0.7586], ["O", 0.71, 0.1185, 0.6927], ["Lu", 0.346, 0.3298, 0.6669], ["Si", 0.8887, 0.708, 0.8785], ["O", 0.676, 0.3397, 0.6408], ["O", 0.6659, 0.341, 0.9617], ["O", 0.7207, 0.4036, 0.7961], ["O", 0.9083, 0.8154, 0.7647], ["O", 0.774, 0.0683, 0.8601], ["Si", 0.1707, 0.189, 0.9517], ["Lu", 0.6256, 0.5151, 0.9331], ["Lu", 0.9484, 0.534, 0.8187], ["O", 0.4509, 0.0841, 0.8973], ["O", 0.1619, 0.8469, 0.96], ["O", 0.0291, 0.032, 0.9643], ["O", 0.2893, 0.6778, 0.7405], ["O", 0.5348, 0.5031, 0.8373], ["O", 0.1045, 0.7722, 0.8062], ["Lu", 0.5195, 0.6906, 0.6663], ["O", 0.9354, 0.5217, 0.7623], ["O", 0.8232, 0.2381, 0.7705], ["O", 0.1912, 0.6222, 0.8334], ["Si", 0.3814, 0.6379, 0.9273], ["Si", 0.1034, 0.1558, 0.7241], ["Si", 0.7609, 0.9923, 0.9439], ["O", 0.516, 0.4522, 0.7486], ["O", 0.3376, 0.1586, 0.6399], ["O", 0.1618, 0.3201, 0.9668], ["O", 0.8315, 0.9259, 0.9214]]}, "definitions": "The barrier for holes is the channel's valence edge less the insulator's, and that for electrons is the insulator's conduction edge less the channel's. By our own rule, the glass's valence edge passes over one filled level for every 20 anions, which in oxides usually puts it 0.2 to 0.7 eV under the highest, and with nitrogen can put it further. Its conduction edge passes over up to as many empty levels that are spread over fewer than ten atoms.", "run_times": ["r²SCAN and HSE06 on the channel's crystal (8 atoms): 8 s on 16 vCPUs (Intel Xeon).", "melt, quench and vibrations of the glass with PET-MAD, 6 runs (108 atoms): 1,813 to 1,977 s each on 4 vCPUs (AMD EPYC, Intel Xeon).", "r²SCAN relaxation of the glass in the DFT code, 6 runs (108 atoms): 291 to 791 s each on 16 vCPUs (AMD EPYC).", "levels of the glass in the DFT code, once with HSE06 and twice with dielectric-dependent PBE0, 6 runs (108 atoms): 370 to 721 s each on 16 vCPUs (AMD EPYC, Intel Xeon).", "melt and quench of the insulator on the channel with PET-MAD, 10 runs (280 atoms): 692 to 1,632 s each on 16 vCPUs (AMD EPYC, Intel Xeon).", "r²SCAN relaxation of the stack in the DFT code, 10 runs (376 atoms): 277 to 539 s each on 16 vCPUs (AMD EPYC, Intel Xeon)."]}